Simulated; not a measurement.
{"material": "amorphous Hf₂Y₂O₇ on 4H-SiC", "family": "amorphous insulators on GaN and silicon carbide", "design": {"channel": "4H-SiC", "host": "Y", "guest": "Hf", "share": 0.5, "nitrogen": 0}, "what": "one cell of amorphous Hf₂Y₂O₇", "formula": "Hf18Y18O63", "method": "Quenched from the melt with the learned potential PET-MAD, which also gave the vibrations, and relaxed with its cell in r²SCAN (our DFT code). The gap with vibrations is from one snapshot, so its difference from the gap at rest is noisy. A gap is at Γ. It passes over one filled level for every 20 anions, and up to as many empty ones that are spread over fewer than ten atoms. The optical permittivity is from r²SCAN in VASP.", "check_against_measurements": {"summary": "Barriers for holes were compared with 18 photoemission values from three groups, mostly of simple oxides on GaN. A change of insulator within one group's values was 0.63 eV off, against 1.03 eV for predicting no change, but among the metal oxides alone it was hardly better than predicting no change. Barriers for electrons failed the same check (1.6 eV off, no better than no change), and oxynitrides, the interface's own dipole and the other properties are unchecked.", "properties": {"barrier for holes": {"bar": "missed, with an error in a change of 0.63 eV, where 0.5 was allowed and predicting no change gives 1.03", "least_change_taken_as_resolved": "0.65 eV"}}, "failed": {"barrier for electrons": "an error in a change of 1.63 eV, against a bar of 0.50 and 1.60 for predicting no change"}}, "known_limit": "Against 12 measured cases on GaN and SiC, ten of this method's conduction edges were within about 0.8 eV, as often high as low. MgO's was about 3 eV too low, and that of an oxide of Al and Ti 1.5 eV too high. So a change in the barrier for electrons between insulators was no better than predicting none.", "caveats": ["By our own rule, a cell is partly crystallised if its cations' strongest Bragg peak is over half a perfect crystal's. Glassy ones have 0.15 to 0.4 of it, and some lie between.", "The hybrid's gaps of these glasses can miss those of real films by about 2 eV either way. Silica's is 9.9 eV against a measured 8.9 (Afanas'ev and Stesmans, 2000), and MgO's barriers on GaN are 2.3 eV for holes and 0.1 for electrons, against a measured 1.2 and 2.8 (Supardan and colleagues, 2019)."], "quench_ps": 13.8, "partly_crystallised": false, "density_g_cm3": 6.822, "optical_permittivity_zz": 3.797, "gap_ev": {"r2scan": 4.608, "hse06": 5.61, "dielectric_dependent_pbe0": 6.473, "dielectric_dependent_pbe0_with_vibrations": 6.36}, "cations": {"Hf": {"anions_around": 5.833, "median_bond_angstrom": 2.081}, "Y": {"anions_around": 6.667, "median_bond_angstrom": 2.303}}, "largest_force_left_ev_angstrom": 0.04, "structure_from_learned_potential": {"lattice_angstrom": [[11.274, 0.0, 0.0], [0.0, 11.274, 0.0], [0.0, 0.0, 11.274]], "sites_fractional": [["O", 0.9466, 0.5519, 0.0921], ["Y", 0.7272, 0.15, 0.9701], ["O", 0.1866, 0.6866, 0.2566], ["O", 0.3846, 0.1893, 0.2489], ["Y", 0.3738, 0.1456, 0.638], ["Y", 0.9136, 0.2599, 0.3664], ["O", 0.6784, 0.5169, 0.0928], ["Y", 0.6685, 0.4181, 0.4842], ["O", 0.6315, 0.991, 0.9294], ["O", 0.9231, 0.7509, 0.6612], ["Hf", 0.7481, 0.3659, 0.1448], ["O", 0.284, 0.8231, 0.5442], ["O", 0.4186, 0.4544, 0.0878], ["O", 0.4531, 0.8026, 0.9239], ["O", 0.9036, 0.2794, 0.1808], ["Hf", 0.0163, 0.9975, 0.47], ["Hf", 0.5485, 0.8156, 0.2398], ["Hf", 0.7217, 0.169, 0.6393], ["O", 0.6617, 0.9967, 0.6645], ["Hf", 0.2301, 0.2114, 0.8879], ["O", 0.1378, 0.6857, 0.766], ["O", 0.2382, 0.4438, 0.6372], ["Y", 0.7929, 0.8671, 0.9818], ["Hf", 0.1204, 0.3175, 0.5858], ["O", 0.809, 0.1913, 0.7973], ["O", 0.6573, 0.762, 0.0927], ["O", 0.7368, 0.5897, 0.5386], ["O", 0.8777, 0.0719, 0.5997], ["O", 0.8355, 0.3392, 0.9761], ["Y", 0.2195, 0.5195, 0.8382], ["Y", 0.534, 0.6184, 0.0156], ["O", 0.0727, 0.8328, 0.4352], ["Hf", 0.1071, 0.5499, 0.3693], ["O", 0.5296, 0.5285, 0.8406], ["O", 0.7181, 0.7588, 0.3256], ["O", 0.8484, 0.8925, 0.4706], ["O", 0.1839, 0.1787, 0.7129], ["O", 0.7145, 0.3658, 0.688], ["O", 0.0251, 0.4836, 0.8463], ["Y", 0.0264, 0.0576, 0.1224], ["Y", 0.6422, 0.6201, 0.7016], ["Hf", 0.2286, 0.1809, 0.3318], ["Hf", 0.3761, 0.4295, 0.5017], ["O", 0.8383, 0.0311, 0.0786], ["O", 0.3424, 0.1165, 0.9833], ["O", 0.7332, 0.2252, 0.4654], ["Y", 0.4494, 0.2679, 0.0757], ["O", 0.7694, 0.4253, 0.3112], ["Hf", 0.8041, 0.9202, 0.2903], ["Y", 0.3308, 0.923, 0.0249], ["O", 0.7133, 0.7959, 0.7957], ["O", 0.64, 0.9814, 0.274], ["O", 0.8837, 0.9612, 0.8223], ["O", 0.629, 0.2349, 0.1599], ["O", 0.505, 0.3451, 0.4092], ["O", 0.1838, 0.0165, 0.3565], ["O", 0.4471, 0.0505, 0.4799], ["Y", 0.9967, 0.1039, 0.7585], ["Hf", 0.5345, 0.3598, 0.7768], ["O", 0.8079, 0.5542, 0.7979], ["O", 0.2847, 0.2684, 0.4908], ["O", 0.5821, 0.2804, 0.9261], ["Hf", 0.1252, 0.7774, 0.6078], ["O", 0.4042, 0.9144, 0.1939], ["O", 0.1566, 0.4541, 0.2162], ["O", 0.2036, 0.3634, 0.9621], ["O", 0.9533, 0.6154, 0.3177], ["Hf", 0.448, 0.8818, 0.5511], ["Y", 0.0622, 0.7173, 0.1026], ["O", 0.0685, 0.9484, 0.6407], ["O", 0.2256, 0.6144, 0.0215], ["O", 0.548, 0.2176, 0.6559], ["O", 0.0703, 0.1757, 0.4733], ["O", 0.442, 0.6757, 0.182], ["Y", 0.8789, 0.6947, 0.4721], ["O", 0.0749, 0.6247, 0.5287], ["Hf", 0.5511, 0.8926, 0.8067], ["O", 0.5098, 0.479, 0.609], ["Y", 0.2649, 0.8435, 0.3321], ["O", 0.9271, 0.055, 0.3161], ["O", 0.3038, 0.5289, 0.3802], ["O", 0.0733, 0.1403, 0.9406], ["O", 0.1516, 0.9027, 0.0966], ["O", 0.8946, 0.82, 0.1712], ["Y", 0.7987, 0.6351, 0.1909], ["Hf", 0.8598, 0.3812, 0.8053], ["Y", 0.038, 0.3856, 0.0765], ["Hf", 0.9588, 0.6502, 0.8097], ["O", 0.1236, 0.2093, 0.1997], ["Hf", 0.8184, 0.9051, 0.6738], ["O", 0.9806, 0.3046, 0.6927], ["O", 0.4152, 0.975, 0.7172], ["O", 0.5326, 0.7743, 0.6584], ["O", 0.3695, 0.2976, 0.7936], ["O", 0.463, 0.8026, 0.3951], ["Hf", 0.3027, 0.5557, 0.1752], ["O", 0.9482, 0.7523, 0.9441], ["Y", 0.5513, 0.1562, 0.3461], ["O", 0.0415, 0.3965, 0.4427]]}, "structure_after_r2scan": {"lattice_angstrom": [[11.154, 0.059, 0.253], [0.059, 11.526, 0.242], [0.253, 0.242, 11.033]], "sites_fractional": [["O", 0.9563, 0.5745, 0.0469], ["Y", 0.7164, 0.1498, 0.9836], ["O", 0.1885, 0.6865, 0.2548], ["O", 0.3779, 0.1888, 0.2425], ["Y", 0.3807, 0.1415, 0.6398], ["Y", 0.9285, 0.2456, 0.3668], ["O", 0.6983, 0.5321, 0.0545], ["Y", 0.6695, 0.4238, 0.4769], ["O", 0.6261, 0.9928, 0.9378], ["O", 0.9171, 0.7393, 0.6675], ["Hf", 0.7259, 0.3826, 0.1411], ["O", 0.2714, 0.816, 0.5611], ["O", 0.4361, 0.4625, 0.0917], ["O", 0.4613, 0.8024, 0.9243], ["O", 0.8864, 0.338, 0.2056], ["Hf", 0.0174, 0.9894, 0.4685], ["Hf", 0.5479, 0.815, 0.2434], ["Hf", 0.7277, 0.1702, 0.6407], ["O", 0.6733, 0.0006, 0.6701], ["Hf", 0.2258, 0.2148, 0.8916], ["O", 0.1308, 0.6556, 0.771], ["O", 0.2359, 0.4365, 0.6283], ["Y", 0.7998, 0.8725, 0.9863], ["Hf", 0.1264, 0.3116, 0.584], ["O", 0.8061, 0.1903, 0.8022], ["O", 0.6606, 0.7647, 0.0947], ["O", 0.7435, 0.586, 0.5367], ["O", 0.8841, 0.0778, 0.5951], ["O", 0.8296, 0.3283, 0.9847], ["Y", 0.2385, 0.5045, 0.8396], ["Y", 0.5381, 0.6295, 0.0079], ["O", 0.0702, 0.8264, 0.4378], ["Hf", 0.1033, 0.542, 0.3643], ["O", 0.5254, 0.5312, 0.8325], ["O", 0.7207, 0.7652, 0.3257], ["O", 0.847, 0.8945, 0.4738], ["O", 0.1891, 0.1748, 0.7156], ["O", 0.7157, 0.3671, 0.6895], ["O", 0.0352, 0.4503, 0.8624], ["Y", 0.0315, 0.0491, 0.1256], ["Y", 0.6579, 0.6267, 0.7039], ["Hf", 0.2215, 0.1711, 0.3344], ["Hf", 0.3779, 0.4213, 0.4927], ["O", 0.8329, 0.0318, 0.0985], ["O", 0.3392, 0.119, 0.9786], ["O", 0.7463, 0.2393, 0.4637], ["Y", 0.4328, 0.2799, 0.0669], ["O", 0.7147, 0.4789, 0.2889], ["Hf", 0.8011, 0.9266, 0.2867], ["Y", 0.3435, 0.928, 0.0195], ["O", 0.7195, 0.7967, 0.8056], ["O", 0.6327, 0.9814, 0.2761], ["O", 0.8779, 0.9721, 0.8299], ["O", 0.6195, 0.2399, 0.1578], ["O", 0.5098, 0.3353, 0.405], ["O", 0.1782, 0.0074, 0.3404], ["O", 0.4363, 0.0425, 0.4806], ["Y", 0.997, 0.1035, 0.759], ["Hf", 0.5349, 0.367, 0.7688], ["O", 0.8166, 0.5438, 0.8033], ["O", 0.2894, 0.2613, 0.4859], ["O", 0.5763, 0.2816, 0.922], ["Hf", 0.1055, 0.7577, 0.6189], ["O", 0.4039, 0.9125, 0.1953], ["O", 0.1523, 0.4627, 0.2044], ["O", 0.2239, 0.3539, 0.9868], ["O", 0.9525, 0.6101, 0.3047], ["Hf", 0.4353, 0.8758, 0.5605], ["Y", 0.07, 0.7296, 0.0985], ["O", 0.0445, 0.9316, 0.6472], ["O", 0.2385, 0.6145, 0.0104], ["O", 0.55, 0.219, 0.6564], ["O", 0.0833, 0.1619, 0.4796], ["O", 0.4442, 0.6789, 0.1833], ["Y", 0.8799, 0.6993, 0.4658], ["O", 0.07, 0.6183, 0.5223], ["Hf", 0.5643, 0.8986, 0.8055], ["O", 0.5072, 0.4755, 0.5979], ["Y", 0.2629, 0.8329, 0.3392], ["O", 0.927, 0.055, 0.3175], ["O", 0.3021, 0.5184, 0.3691], ["O", 0.0641, 0.1502, 0.9471], ["O", 0.158, 0.9055, 0.0838], ["O", 0.9045, 0.8268, 0.1729], ["Y", 0.794, 0.6366, 0.1872], ["Hf", 0.8592, 0.3714, 0.808], ["Y", 0.0343, 0.3915, 0.073], ["Hf", 0.9627, 0.6227, 0.8567], ["O", 0.1006, 0.2108, 0.2152], ["Hf", 0.8346, 0.9028, 0.6795], ["O", 0.9803, 0.2977, 0.6911], ["O", 0.4146, 0.9718, 0.7246], ["O", 0.5467, 0.7819, 0.6567], ["O", 0.3621, 0.3158, 0.7943], ["O", 0.456, 0.7971, 0.403], ["Hf", 0.3074, 0.5594, 0.1705], ["O", 0.9614, 0.7727, 0.9344], ["Y", 0.5434, 0.1555, 0.3382], ["O", 0.045, 0.3851, 0.4393]]}, "run_times": ["r²SCAN and HSE06 on the channel's crystal in our DFT code (8 atoms): 8 s on 16 vCPUs (Intel Xeon).", "melt, quench and vibrations of the glass with PET-MAD, 6 runs (99 atoms): 831 to 927 s each on 4 vCPUs (Intel Xeon).", "r²SCAN relaxation of the glass in our DFT code, 6 runs (99 atoms): 112 to 301 s each on 16 vCPUs (AMD EPYC, Intel Xeon).", "levels of the glass in our DFT code, once with HSE06 and twice with dielectric-dependent PBE0, 6 runs (99 atoms): 342 to 863 s each on 16 vCPUs (AMD EPYC, Intel Xeon).", "melt and quench of the insulator on the channel with PET-MAD, 10 runs (268 atoms): 1,264 to 1,493 s each on 16 vCPUs (AMD EPYC).", "r²SCAN relaxation of the stack in our DFT code, 10 runs (364 atoms): 239 to 1,013 s each on 16 vCPUs (AMD EPYC, Intel Xeon)."]}